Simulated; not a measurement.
{"formula": "Yb", "space_group": "Fm-3m", "property": "the elastic constants, and the bulk, shear and Young's moduli, in HSE06+D3", "method": {"name": "small strains in HSE06, starting from the crystal as relaxed in HSE06+D3", "program": "dft", "run_in": "HSE06+D3", "as_run": ["The DFT code strained the relaxed crystal in HSE06+D3. Its stresses are corrected for a coarse k-mesh by runs of r²SCAN+rVV10. r²SCAN has next to no gap there, so that correction is rough."], "in_general": "The crystal is relaxed in HSE06, with D3 dispersion if its ground state is in HSE06+D3 or has layers, chains or molecules, and strained slightly along each independent direction, in its magnetic order. Each cell's atoms are relaxed on a coarse k-mesh, and r²SCAN's change of stress on a fine one corrects for that, except in magnetic, correlated or nearly gapless insulators. The moduli are Hill's means at 0 K. The DFT code relaxes the crystal and each strained cell's atoms, and gives the stresses. Our own scripts combine them and fit the constants."}, "caution": "Some of these results are doubtful; see the notes after them.", "structure": {"cell": {"a": 5.33}, "sites": [["Yb", "4a", 0, 0, 0]], "relaxed_in": "HSE06+D3", "starting_structure": "a measured one from the Crystallography Open Database"}, "values": {"bulk_modulus_in_HSE06+D3_in_GPa": 17, "shear_modulus_in_HSE06+D3_in_GPa": 13, "Young's_modulus_in_HSE06+D3_in_GPa": 31}, "notes_on_the_results": {"notes": ["The DFT code strained the relaxed crystal in HSE06+D3. Its stresses are corrected for a coarse k-mesh by runs of r²SCAN+rVV10. r²SCAN has next to no gap there, so that correction is rough.", "Elastic constants in GPa (atoms relaxed under strains of about 2%): C₁₁ = 23.0, C₁₂ = 13.3, C₄₄ = 24.7.", "A polycrystal, by Hill's mean: bulk modulus 16.5 GPa, shear modulus 13.1 GPa, Young's modulus 31.0 GPa, Poisson's ratio 0.19. The crystal is so anisotropic that the mean is only a rough guide, since Reuss's and Voigt's bounds put the shear modulus between 9.4 and 16.8 GPa.", "With 2,000 k-points on the coarse mesh in place of 1,331, the bulk and shear moduli are 16.6 and 12.7 GPa, and single strains' stiffnesses move by up to 4%.", "Held at the hybrid's lattice and not its own, and with its atoms relaxed, r²SCAN+rVV10 gives a bulk modulus of 14.5 GPa and a shear modulus of 10.3 GPa."], "on_the_method": {"caveats": ["With 2,000 k-points on the coarse mesh in place of 1,331, the bulk and shear moduli are 16.6 and 12.7 GPa, and single strains' stiffnesses move by up to 4%."]}}, "run_times": {"this_calculation": ["r²SCAN+rVV10 relaxation in a fixed cell for the elastic constants (1 atom, 22×22×22 k-mesh, 1 step): 11 s on 4 vCPUs (AMD EPYC).", "r²SCAN+rVV10 relaxation in a fixed cell for the elastic constants, 2 runs (1 atom, 22×22×22 k-mesh, 1 step): 8 to 18 s each on 16 vCPUs (AMD EPYC).", "HSE06+D3 relaxation in a fixed cell for the elastic constants, 2 runs (1 atom, 11×11×11 k-mesh, 1 step): 39 to 40 s each on 16 vCPUs (AMD EPYC).", "r²SCAN+rVV10 single point for the elastic constants, 6 runs (1 atom): from 6 s (11×11×11 k-mesh) to 30 s (22×22×22 k-mesh) on 4 vCPUs (AMD EPYC), summing to 83 s.", "HSE06+D3 single point for the elastic constants, 2 runs (1 atom, 2,000 k-points): 1.9 to 2.2 min each on 16 vCPUs (Intel Xeon).", "Together these used 99 vCPU-minutes."]}}